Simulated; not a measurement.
{"formula": "SrMgSn", "space_group": "P4/nmm", "property": "electric field gradients and quadrupole couplings", "method": {"name": "r²SCAN", "program": "dft", "known_error": "In our tests on 74 crystals, 83 quadrupole couplings of various elements lay typically 10% from the measured ones, and within 25% four times in five, though small ones can be far off."}, "notes": ["The gradients are for atoms at rest. Vzz is the tensor's principal value of largest size. A coupling is the size of eQVzz/h, for the isotope's tabulated quadrupole moment Q (Stone, IAEA, INDC(NDS)-0833, 2021).", "Spin–orbit coupling is left out, which can move the gradients at and beside Sn. In our tests it moved some heavy elements' by next to nothing, and Bi's in Bi₂Se₃ by over half."], "caution": "Some of these results are doubtful; see the notes after them.", "structure": {"origin_choice": 2, "cell": {"a": 4.785, "c": 7.931}, "sites": [["Sr", "2c", 0.25, 0.25, 0.3358], ["Mg", "2a", 0.75, 0.25, 0], ["Sn", "2c", 0.25, 0.25, 0.7747]], "relaxed_in": "r²SCAN", "starting_structure": "a calculated one from the Alexandria database"}, "values": {"sites": {"Sr": {"Vzz_1e21_V_per_m2": 2.21, "asymmetry": 0.0, "isotope": "87Sr", "quadrupole_coupling_size_MHz": 16.3, "highest_NQR_line_MHz": 2.71}, "Mg": {"Vzz_1e21_V_per_m2": -0.23, "asymmetry": 0.0, "Vzz_axis": "along c", "isotope": "25Mg", "quadrupole_coupling_size_MHz": 1.12, "highest_NQR_line_MHz": 0.336}, "Sn": {"Vzz_1e21_V_per_m2": 5.17, "asymmetry": 0.0}}}, "ground_state": {"method": "r²SCAN", "program": "dft", "energy_above_hull_meV_per_atom": 0, "magnetic_order": "none"}, "notes_on_the_results": {"notes": ["At Sr and Sn, a coarser mesh of k-points may change the gradient by up to a quarter, or by 0.04 × 10²¹ V/m² where it is small.", "The remaining notes are on the crystal's structure and ground state.", "The ground state's bands, in r²SCAN, touch or overlap only slightly, and that functional can close a real gap."]}, "run_times": {"this_property": ["r²SCAN single point with electric field gradients (6 atoms, 2,268 k-points): 9 s on 16 vCPUs (AMD EPYC).", "r²SCAN single point with electric field gradients (6 atoms, 1,000 k-points): 13 s on 4 vCPUs (AMD EPYC).", "Together these used 3.3 vCPU-minutes."]}}